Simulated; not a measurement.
{"formula": "Co3MnO8", "space_group": "R-3m", "property": "band gap", "method": {"name": "HSE06, without phonons or spin–orbit coupling", "program": "dft", "known_error": "In our tests on 44 magnetic insulators of 3d metals, HSE06 missed the measured gap, mostly an edge of absorption, by 0.7 eV on average, and was usually too wide."}, "notes": ["Whether the gap is direct is judged in the zone of the magnetic cell, which is twice as large as the crystal's primitive cell and folds its bands.", "The remaining notes are on the crystal's structure and ground state.", "r²SCAN+U+rVV10 can choose the wrong magnetic order, or give one to a crystal that really has none."], "values": {"band_gap_eV": 2.39, "gap_type": "indirect", "least_direct_gap_eV": 2.43, "sizes_of_the_largest_moments_within_atomic_spheres_μB": {"Mn": 2.66, "Co": 1.07}}, "structure": {"cell": {"a": 5.641, "c": 13.144}, "sites": [["Co", "9d", 0.5, 0, 0.5], ["Mn", "3b", 0, 0, 0.5], ["O", "6c", 0, 0, 0.2374], ["O", "18h", 0.1648, 0.8352, 0.0955]], "relaxed_in": "r²SCAN+U+rVV10 (U = 2.3 eV on Co and 1.7 eV on Mn)", "starting_structure": "a calculated one from the Alexandria database"}, "ground_state": {"method": "r²SCAN+U+rVV10", "program": "dft", "energy_above_hull_meV_per_atom": 175, "band_gap_eV": 1.51, "magnetic_order": "antiferromagnetic"}, "notes_on_the_results": {"notes": ["The remaining notes are on the crystal's structure and ground state.", "Another structure of this formula, one from the Materials Project in space group P6_3mc, lies 17 meV per atom below the crystal."]}, "run_times": {"this_property": ["HSE06 single point with band energies (24 atoms, 36 k-points, bands at 10 k-points, spin-polarised): 3.2 min on 16 vCPUs (AMD EPYC)."]}}